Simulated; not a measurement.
{"formula": "CaIrF6", "space_group": "R-3", "property": "electric field gradients and quadrupole couplings", "method": {"name": "r²SCAN", "program": "dft", "known_error": "These runs use the DFT code's usual PAW data, as the ground state did."}, "notes": ["The gradients are for atoms at rest. Vzz is the tensor's principal value of largest size. A coupling is the size of eQVzz/h, for the isotope's tabulated quadrupole moment Q (Stone, IAEA, INDC(NDS)-0833, 2021).", "Spin–orbit coupling is left out, which can move the gradients at and beside Ir. In our tests it moved some heavy elements' by next to nothing, and Bi's in Bi₂Se₃ by over half.", "The gradients are those of the magnetic state, whose order, uneven filling of the orbitals or slight distortion can give a site a gradient or an asymmetry that the structure's symmetry forbids. Where it makes a site's atoms differ, the largest is given. An NQR line leaves out the hyperfine field of that order, which would split it.", "The gradient at Ir depends on how its open d shell is filled, which spin–orbit coupling, left out here, can change. In our tests on four salts of Fe with nearly degenerate d orbitals, the splittings were mostly 1.6 to 3 times too large.", "The remaining notes are on the crystal's structure and ground state.", "The magnetic orders were compared without spin–orbit coupling, which is strong on Ir, and can change which is lowest.", "r²SCAN can choose the wrong magnetic order, or give one to a crystal that really has none."], "caution": "The crystal's structure or ground state is in some doubt; see the notes after the results.", "values": {"sites": {"Ca": {"Vzz_1e21_V_per_m2": -0.69, "asymmetry": 0.0, "isotope": "43Ca", "quadrupole_coupling_size_MHz": 0.684, "highest_NQR_line_MHz": 0.147}, "Ir": {"Vzz_1e21_V_per_m2": 46.0, "asymmetry": 0.0, "Vzz_axis": "along c", "isotope": "191Ir", "quadrupole_coupling_size_MHz": 908, "highest_NQR_line_MHz": 454}, "F": {"Vzz_1e21_V_per_m2": 16.9, "asymmetry": 0.19}}}, "structure": {"cell": {"a": 5.291, "c": 14.807}, "sites": [["Ca", "3a", 0, 0, 0], ["Ir", "3b", 0, 0, 0.5], ["F", "18f", -0.042, 0.3238, 0.9107]], "relaxed_in": "r²SCAN", "starting_structure": "a calculated one from the Open Quantum Materials Database"}, "ground_state": {"method": "r²SCAN", "program": "dft", "energy_above_hull_meV_per_atom": 0, "magnetic_order": "ferromagnetic", "kind_of_order_is_decided_in_this_method": false}, "notes_on_the_results": {"notes": ["By Löwdin's projections in the DFT code, Ir's d orbitals hold 6.69 electrons, and dxy + dx²−y² − (dxz + dyz)/2 − dz² is +0.62, with z along the axis of Vzz. These counts move charge from anions to cations, so they compare only between sites with like neighbours, and to about 0.03 electron. A positive imbalance makes Vzz more positive, but uneven p orbitals, which aren't counted, often outweigh it.", "The gradient at Ir is less sure than the known error says.", "The remaining notes are on the crystal's structure and ground state.", "The magnetic order is undecided, since the lowest states are too close to rank with confidence.", "The gap depends on the order: in r²SCAN and on the same k-points, another state, with opposed spins and no net moment, has a gap that is 0.09 eV wider.", "Without a U, the gap in r²SCAN of a compound with moments on an open d shell can be several times too narrow.", "We don't give the band gap with spin–orbit coupling, which is in doubt."]}, "run_times": {"this_property": ["r²SCAN single point with electric field gradients (8 atoms, 400 k-points, spin-polarised): 52 s on 4 vCPUs (Intel Xeon).", "r²SCAN single point (8 atoms, 400 k-points, spin-polarised): 32 s on 4 vCPUs (AMD EPYC).", "Together these used 5.6 vCPU-minutes."]}}